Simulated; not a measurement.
{"material": "amorphous SiO₂/largely crystalline HfO₂ with an oxide layer of 50% B and 50% Ra", "family": "dipole layers between amorphous silica and largely crystalline hafnia", "design": {"dopant": "Ra", "codopant": "B", "share": 50}, "added_cations_1e14_per_cm2": {"B": 3.63, "Ra": 3.63}, "method": "Learned potentials made this structure. NEP89 quenched the two films, and PET-MAD relaxed them, and then, with every mass set to 25 u, melted the middle of the stack at 5000 K, held it at 3200 K for 4.5 ps, cooled it to 1400 K in 9 ps and then to 100 K, and relaxed it. r²SCAN at 500 eV (PAW, Γ point, dipole correction) then relaxed it for up to 12 steps, towards 0.12 eV/Å. Atoms tagged 0 stayed where the potentials put them, and those tagged 2 moved as one body. The undoped stacks' and crystalline oxides' values were calculated beforehand in the DFT code, with the same PAW files. A threshold shift is the vacuum step of a blank, which is the same stack with a layer of HfO₂, less this stack's.", "check_against_measurements": "This method missed its check: for six elements, differences between mean shifts were 0.32 V off, where 0.25 was allowed and predicting no change gives 0.44. That supports a large change's direction, and not its size. The other quantities are unchecked. No measured shift was compared for B. No measured shift was compared for Ra.", "limits": "There is no silicon channel, gate metal or fixed charge, and the layer was put at the interface by hand. The potentials have no explicit long-range electrostatics. PET-MAD's energies favour large dipoles more than r²SCAN's do, so it probably exaggerates differences between layers. The slab's free faces can set its gap. The melt's height is fixed by an assumed volume for each oxide, which the added thickness mostly repeats.", "note": "This is one small glass. Its step scatters from glass to glass by 0.6 to 1.2 V, depending on the layer, so only the mean of many is a prediction. A state's shares are as the DFT code divides it among the atoms, and another division would give other shares.", "zero_of_the_shifts": "The blank only adds HfO₂ to HfO₂, which should shift nothing, yet its vacuum step lies 0.26 ± 0.05 V from that of the stack with no layer, for an unknown cause. So the zero of these shifts is unsure by about that much, and those from the blank were mostly more negative than the measured ones.", "threshold_shift_of_all_cells_V": {"mean": -0.933, "standard_error": 0.08, "cells": 128, "mean_from_the_stack_with_no_layer": -0.669}, "r2SCAN": {"vacuum_step_hafnia_less_silica_eV": -1.739, "slab_gap_eV": 4.074, "highest_filled_state_shares": {"O": 0.95, "Si": 0.0, "Hf": 0.04, "B": 0.0, "Ra": 0.0}, "lowest_empty_state_shares": {"O": 0.41, "Si": 0.0, "Hf": 0.59, "B": 0.0, "Ra": 0.0}, "threshold_shift_V": -0.038, "largest_force_left_eV_per_angstrom": 0.556, "dopants": {"B": {"effective_coordination_number": 3.21, "oxygen_bond_angstrom": 1.395, "share_of_its_oxygens_on_Si": 0.27, "share_of_its_oxygens_on_Hf": 0.55}, "Ra": {"effective_coordination_number": 6.92, "oxygen_bond_angstrom": 2.858, "share_of_its_oxygens_on_Si": 0.39, "share_of_its_oxygens_on_Hf": 0.61}}, "Si_O_Si_bridges": 44, "oxygens_on_one_Si": 8, "O_O_bonds": 0}, "structure_from_the_learned_potentials": {"cell_angstrom": [10.5, 10.5, 30.0], "elements": "O O Si O Si Si Si O O O O Si O O O O O O O Si O Si O Si O Si Si O O Si O Si O O O O O Si O O Si O Si Si O O Si O O O O Si Si O O O Si O Si O O O O O O O O Si O Si Si O O O O O Hf O O Hf Hf Hf O O Hf O O O O O Hf O O Hf Hf Hf Hf O O O O O Hf O Hf O O O Hf O O O O O O O Hf Hf Hf Hf Hf O Hf Hf O O O O O O Hf O O Hf O O O Hf O O Hf O O O B B O Ra Ra O O O O O O B O O O Ra B Ra", "tags": "101011100100100101101010100100100100001110111010000001001110011101100010112121111111211222211212121111211221211222221111112121111111211112211111111111111111111111", "positions_angstrom": [[3.37, 1.309, 10.164], [4.858, 1.587, 7.795], [4.894, 6.754, 9.672], [4.294, 5.002, 6.874], [9.977, 1.324, 11.008], [2.547, 1.354, 11.559], [2.912, 6.098, 11.902], [9.667, 4.363, 6.278], [8.791, 8.791, 8.421], [0.996, 0.821, 11.431], [9.619, 6.216, 7.941], [8.195, 3.984, 6.899], [3.961, 5.899, 10.681], [8.882, 0.385, 5.327], [7.023, 5.058, 6.542], [10.086, 2.756, 10.236], [2.601, 3.229, 6.062], [3.568, 0.626, 12.632], [7.581, 3.331, 10.949], [2.325, 1.642, 6.163], [5.712, 4.22, 18.757], [7.65, 1.052, 6.172], [3.078, 7.529, 12.683], [9.894, 7.629, 8.678], [5.805, 9.912, 12.037], [5.708, 5.776, 7.13], [1.197, 8.036, 6.402], [10.0, 6.955, 12.745], [0.794, 8.129, 7.999], [0.125, 5.529, 6.847], [5.733, 7.781, 10.57], [8.999, 10.402, 8.427], [2.305, 1.253, 7.766], [3.7, 3.012, 14.66], [0.942, 1.291, 5.42], [7.701, 0.554, 7.724], [5.988, 5.991, 8.718], [3.509, 1.893, 8.673], [7.711, 8.091, 12.193], [8.318, 7.259, 14.676], [2.657, 3.607, 13.53], [0.524, 9.231, 5.549], [6.14, 8.351, 11.998], [5.22, 0.589, 12.979], [1.34, 3.624, 14.504], [8.339, 3.732, 8.495], [10.362, 6.338, 11.272], [3.242, 3.494, 8.682], [4.696, 9.592, 7.239], [5.389, 7.23, 6.469], [7.774, 2.646, 6.12], [4.857, 0.524, 6.537], [4.173, 8.086, 7.146], [9.392, 5.185, 10.696], [3.883, 7.493, 8.64], [3.593, 0.827, 5.554], [8.84, 3.797, 10.045], [5.336, 0.334, 14.563], [8.835, 7.948, 13.336], [1.544, 5.079, 7.507], [6.196, 0.616, 5.639], [8.918, 1.517, 12.245], [3.251, 5.034, 13.064], [10.166, 7.562, 10.253], [0.556, 6.672, 5.781], [9.29, 0.296, 9.963], [2.403, 2.847, 12.139], [10.387, 0.167, 5.907], [2.803, 8.039, 6.286], [2.924, 4.26, 7.277], [7.635, 2.584, 12.406], [10.269, 0.291, 7.517], [5.049, 2.649, 21.245], [8.432, 0.825, 21.898], [6.055, 4.421, 22.85], [9.089, 4.432, 17.854], [1.78, 6.168, 23.826], [5.03, 6.05, 21.264], [0.384, 1.095, 20.711], [1.436, 6.129, 20.1], [5.556, 6.222, 19.055], [0.024, 9.345, 17.382], [0.458, 4.288, 20.565], [8.42, 7.922, 21.792], [9.465, 0.919, 23.604], [7.781, 2.654, 20.304], [6.671, 7.982, 18.604], [6.053, 0.921, 22.857], [8.251, 2.669, 23.951], [3.11, 7.919, 23.788], [6.943, 6.174, 22.231], [3.112, 4.007, 19.978], [1.543, 10.359, 18.251], [1.78, 9.665, 23.83], [3.88, 7.9, 21.753], [6.944, 2.67, 22.232], [1.477, 2.688, 19.954], [8.249, 6.163, 23.947], [5.058, 6.416, 17.165], [9.104, 7.958, 17.592], [9.295, 9.484, 13.726], [1.831, 8.028, 20.605], [9.467, 4.42, 23.592], [1.343, 8.089, 16.66], [4.633, 2.623, 19.069], [3.106, 0.917, 23.778], [0.029, 2.661, 22.888], [9.962, 6.419, 19.728], [6.944, 9.671, 22.235], [8.42, 4.513, 21.896], [2.614, 6.04, 21.911], [8.249, 9.665, 23.957], [0.028, 6.167, 22.891], [0.027, 9.665, 22.9], [6.053, 7.921, 22.858], [0.74, 4.414, 24.664], [4.002, 4.37, 21.952], [4.016, 0.95, 21.996], [5.407, 9.522, 19.1], [8.988, 4.447, 19.878], [2.418, 3.779, 16.243], [7.424, 6.039, 20.086], [9.465, 7.919, 23.6], [8.538, 7.916, 19.559], [3.108, 4.421, 23.776], [4.353, 7.823, 19.745], [2.642, 5.63, 15.88], [2.664, 9.808, 21.982], [4.288, 9.153, 17.446], [8.862, 0.417, 17.721], [3.216, 7.261, 16.894], [5.016, 9.748, 21.219], [0.74, 0.919, 24.673], [8.926, 0.915, 19.882], [5.376, 7.671, 13.29], [3.597, 2.596, 17.372], [10.012, 9.437, 19.602], [1.779, 2.666, 23.824], [0.739, 7.914, 24.672], [7.424, 9.819, 20.142], [1.478, 9.973, 20.179], [3.759, 8.068, 14.952], [9.948, 2.549, 18.986], [2.528, 2.66, 21.982], [9.484, 10.294, 14.805], [9.916, 3.237, 17.662], [1.405, 5.878, 11.363], [10.164, 5.913, 15.824], [6.301, 3.169, 15.545], [8.464, 0.591, 15.356], [2.392, 6.238, 18.46], [0.846, 3.525, 17.466], [7.807, 3.536, 13.663], [0.123, 10.283, 15.556], [3.058, 1.124, 20.049], [4.022, 7.747, 13.673], [9.313, 2.466, 16.566], [5.631, 0.963, 18.626], [6.125, 1.885, 12.567], [6.545, 8.658, 15.857], [8.912, 1.182, 16.582], [2.962, 0.229, 15.75]]}, "structure_after_r2SCAN": {"cell_angstrom": [10.5, 10.5, 30.0], "elements": "O O Si O Si Si Si O O O O Si O O O O O O O Si O Si O Si O Si Si O O Si O Si O O O O O Si O O Si O Si Si O O Si O O O O Si Si O O O Si O Si O O O O O O O O Si O Si Si O O O O O Hf O O Hf Hf Hf O O Hf O O O O O Hf O O Hf Hf Hf Hf O O O O O Hf O Hf O O O Hf O O O O O O O Hf Hf Hf Hf Hf O Hf Hf O O O O O O Hf O O Hf O O O Hf O O Hf O O O B B O Ra Ra O O O O O O B O O O Ra B Ra", "tags": "101011100100100101101010100100100100001110111010000001001110011101100010112121111111211222211212121111211221211222221111112121111111211112211111111111111111111111", "positions_angstrom": [[3.439, 1.267, 10.139], [4.858, 1.587, 7.795], [4.891, 6.744, 9.665], [4.294, 5.002, 6.874], [10.069, 1.262, 11.004], [2.672, 1.238, 11.561], [2.895, 6.008, 11.802], [9.667, 4.363, 6.278], [8.791, 8.791, 8.421], [1.097, 0.764, 11.405], [9.619, 6.216, 7.941], [8.195, 3.984, 6.899], [4.038, 5.796, 10.664], [8.882, 0.385, 5.327], [7.023, 5.058, 6.542], [10.142, 2.685, 10.201], [2.601, 3.229, 6.062], [3.712, 0.45, 12.564], [7.652, 3.212, 10.984], [2.325, 1.642, 6.163], [5.736, 3.696, 18.604], [7.65, 1.052, 6.172], [3.071, 7.46, 12.534], [9.894, 7.629, 8.678], [6.064, 9.784, 12.2], [5.708, 5.776, 7.13], [1.197, 8.036, 6.402], [10.051, 6.696, 12.688], [0.794, 8.129, 7.999], [0.125, 5.529, 6.847], [5.651, 7.848, 10.535], [8.999, 10.402, 8.427], [2.305, 1.253, 7.766], [3.847, 3.131, 14.691], [0.942, 1.291, 5.42], [7.701, 0.554, 7.724], [5.988, 5.991, 8.718], [3.509, 1.893, 8.673], [7.706, 7.701, 12.092], [8.357, 7.026, 14.595], [2.714, 3.508, 13.582], [0.524, 9.231, 5.549], [6.182, 8.202, 11.994], [5.333, 0.458, 13.046], [1.424, 3.236, 14.563], [8.339, 3.732, 8.495], [10.399, 6.244, 11.163], [3.242, 3.494, 8.682], [4.696, 9.592, 7.239], [5.389, 7.23, 6.469], [7.774, 2.646, 6.12], [4.857, 0.524, 6.537], [4.173, 8.086, 7.146], [9.409, 5.1, 10.634], [3.883, 7.493, 8.64], [3.593, 0.827, 5.554], [8.868, 3.699, 10.032], [5.319, 0.221, 14.627], [8.844, 7.669, 13.239], [1.544, 5.079, 7.507], [6.196, 0.616, 5.639], [9.061, 1.461, 12.275], [3.036, 4.997, 13.043], [10.13, 7.538, 10.254], [0.556, 6.672, 5.781], [9.327, 0.263, 9.963], [2.585, 2.709, 12.193], [10.387, 0.167, 5.907], [2.803, 8.039, 6.286], [2.924, 4.26, 7.277], [7.754, 2.485, 12.459], [10.269, 0.291, 7.517], [5.034, 2.077, 21.112], [8.394, 0.254, 21.756], [6.025, 3.847, 22.699], [9.202, 3.942, 17.667], [1.75, 5.593, 23.676], [4.986, 5.488, 21.142], [0.334, 0.589, 20.604], [1.448, 5.582, 19.874], [5.436, 5.704, 18.873], [-0.097, 8.92, 17.307], [0.489, 3.7, 20.309], [8.374, 7.357, 21.66], [9.435, 0.344, 23.454], [7.718, 2.103, 20.182], [6.556, 7.448, 18.502], [6.023, 0.346, 22.706], [8.221, 2.094, 23.801], [3.079, 7.345, 23.638], [6.913, 5.599, 22.081], [3.104, 3.349, 19.846], [1.247, 10.291, 18.17], [1.75, 9.09, 23.68], [3.967, 7.325, 21.688], [6.913, 2.095, 22.082], [1.425, 2.048, 19.589], [8.219, 5.588, 23.796], [4.994, 5.906, 16.973], [8.999, 7.526, 17.472], [9.276, 9.217, 13.5], [1.647, 7.492, 20.263], [9.437, 3.845, 23.441], [1.438, 7.825, 16.978], [4.67, 2.103, 18.958], [3.075, 0.342, 23.627], [-0.002, 2.086, 22.738], [9.916, 5.864, 19.599], [6.913, 9.096, 22.084], [8.418, 3.972, 21.73], [2.55, 5.501, 21.725], [8.218, 9.09, 23.807], [-0.003, 5.592, 22.74], [-0.003, 9.09, 22.749], [6.022, 7.346, 22.708], [0.71, 3.84, 24.514], [3.935, 3.782, 21.791], [3.963, 0.386, 21.854], [5.329, 9.007, 19.014], [9.005, 3.948, 19.698], [2.492, 3.614, 16.324], [7.36, 5.5, 19.933], [9.435, 7.345, 23.45], [8.474, 7.358, 19.394], [3.077, 3.846, 23.626], [4.253, 7.296, 19.651], [2.274, 5.438, 15.738], [2.603, 9.199, 21.828], [4.222, 8.712, 17.393], [8.73, -0.022, 17.569], [3.157, 6.878, 16.778], [4.982, 9.161, 21.143], [0.71, 0.345, 24.523], [8.886, 0.389, 19.749], [5.348, 7.502, 13.232], [3.636, 2.195, 17.27], [9.927, 8.933, 19.478], [1.749, 2.091, 23.674], [0.709, 7.339, 24.521], [7.367, 9.264, 20.022], [1.422, 9.46, 20.013], [3.677, 7.763, 14.86], [9.844, 2.02, 18.834], [2.561, 2.063, 21.877], [9.454, 9.892, 14.659], [9.954, 2.723, 17.539], [1.452, 5.827, 11.103], [9.832, 4.953, 15.117], [6.316, 2.606, 15.604], [8.444, 0.19, 15.211], [2.622, 5.511, 18.317], [0.943, 2.925, 17.472], [7.977, 3.46, 13.697], [0.062, 9.76, 15.42], [3.064, 0.498, 19.91], [3.987, 7.563, 13.572], [9.46, 1.963, 16.402], [5.661, 0.445, 18.516], [6.263, 1.764, 12.695], [6.483, 8.314, 15.785], [8.911, 0.73, 16.441], [2.837, -0.096, 15.754]]}, "run_times": ["melt and quench of 2 cells with the learned potential PET-MAD, 64 runs (162 atoms): 3,363 to 5,382 s each on 4 vCPUs (AMD EPYC).", "r²SCAN relaxation, 128 runs (162 atoms): 277 to 1,927 s each on 16 vCPUs (AMD EPYC, Intel Xeon).", "HSE06 single point, 4 runs (162 atoms): 402 to 919 s each on 16 vCPUs (AMD EPYC, Intel Xeon)."]}